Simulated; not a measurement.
{"formula": "Ta3N5", "space_group": "Cmcm", "property": "point defect", "of": {"defect": "C on Ta's site", "site": ["Ta", "8f", 0, 0.1334, 0.56]}, "method": {"name": "HSE06 supercell at one k-point, with the atoms relaxed from where r²SCAN left them after a search in PBEsol, and corrected for its size, with r²SCAN's changes of energy in a larger supercell of 160 atoms", "program": "VASP 6.6.1, with our DFT code for the band gap and the permittivities, and pydefect 0.10.1 for the correction", "known_error": "This sort of defect wasn't checked systematically, but donors' levels deeper than 0.1 eV were 0.3 eV from measured ones on average, and anion vacancies' 0.5 eV; those tests had no larger supercell and no relaxation in the hybrid. This method failed a later check on impurities of many sorts, though it would have passed without the cases in Ge. It missed 11 of 52 measured levels, and we allowed at most a fifth. With each missed one put at a band edge, it was off by 17% of the gap on average, and a guess of mid-gap by 24%. That leaves out 54 more, which it hadn't settled or hadn't been run for. Of the 33 in hosts other than Ge it missed 2, and was off by 9%, against that guess's 24%."}, "notes": ["This C has no valence electron left to give once the defect's charge is −1, so at +3 the further holes are on the host's atoms. Only the nearest neighbours are listed, so longer bonds may be left out. An element's sites are numbered in the order in which the structure lists them.", "The remaining notes are on the crystal's structure and ground state.", "The gap in r²SCAN is typically 20 to 30% too narrow, by our tests."], "structure": {"cell": {"a": 3.873, "b": 10.26, "c": 10.296}, "sites": [["Ta", "4c", 0, 0.1968, 0.25], ["Ta", "8f", 0, 0.1334, 0.56], ["N", "4c", 0, 0.7631, 0.25], ["N", "8f", 0, 0.047, 0.1188], ["N", "8f", 0, 0.3079, 0.0741]], "relaxed_in": "r²SCAN", "starting_structure": "a measured one from the Crystallography Open Database"}, "values": {"host_band_gap_eV": 2.24, "stable_charges": [3, -1], "transition_levels": [{"charges": "+3/-1", "above_valence_band_eV": 1.03, "below_conduction_band_eV": 1.21}]}, "ground_state": {"method": "r²SCAN", "program": "our DFT code", "energy_above_hull_meV_per_atom": 0, "magnetic_order": "none"}, "notes_on_the_results": {"notes": ["Charges from +3 to −1 were calculated, in a supercell of 80 atoms whose images lie 10.3 Å apart. There, at one mean-value k-point, away from Γ, VASP relaxed 64 defect structures with PBEsol, and then, with r²SCAN, the best at each charge that the defect held. A relaxation stops, often at its first step in the second functional, once it is predicted to gain under 4 meV more in the first or 8 meV in the second, and that gain is counted. One that runs out of steps may have up to 50 meV left. The size correction (after Kumagai and Oba) uses a static permittivity of 33 to 56 by axis. Each of two sites of Ta had its own search through the charges. The numbers here are for the site Ta2, on which the defect costs least in r²SCAN, to within 0.05 eV, at a charge of +3.", "VASP then relaxed the perfect cell and five of the defect's structures in HSE06, on the same lattice. The perfect cell's atoms moved by up to 0.01 Å, which gained 0.02 eV, and the defect's structures were given the same moves beforehand. The valence-band top is the perfect cell's highest level, moved by r²SCAN's step from its k-point to the true top, and the gap of 2.2 eV is HSE06's by our DFT code. These values leave out spin–orbit coupling, which hardly changes the ground state's gap.", "With r²SCAN, VASP also relaxed the states that are stable or nearly so in a larger supercell, of 160 atoms whose images lie 12.9 Å apart, and corrected them likewise. That changed their energies by −0.01 eV at +3, 0.00 eV at +2, +0.01 eV at +1 and +0.01 eV at −1. HSE06 wasn't run in that cell, and its energies at those charges are given the same changes.", "As the Fermi level rises through the gap, the defect's charge goes from +3 to −1. (+3/−1) lies 1.03 eV above the valence-band top and 1.21 eV below the conduction-band bottom. It takes more than one electron at once (negative U), and there the charge +2 lies 0.96 eV higher, +1 lies 0.69 eV higher and 0 lies 0.68 eV higher.", "Counting from the valence-band top, the study from r²SCAN's energies, in the same gap, has (+3/−1) at 0.87 eV.", "At a charge of −1, it has 3 N at 1.38 Å, where Ta had 6 N at 1.95 to 2.25 Å (of which 3 N are now 3.05 to 3.20 Å away), and lies 1.1 Å off the site. At a charge of +3, it has 5 N at 1.44 to 2.42 Å, where Ta had 6 N at 1.95 to 2.25 Å (of which 1 N is now 2.38 Å away), and lies 0.7 Å off the site, and one N atom has moved 2.0 Å off its site, and two N have formed a bond of 1.43 Å.", "At a charge of +1 it can rearrange, but the best such structure that was found misses being stable by 0.69 eV where it comes nearest: it has 4 N at 1.35 to 2.35 Å, where Ta had 6 N at 1.95 to 2.25 Å (of which 2 N are now 2.99 to 3.06 Å away), and lies 0.9 Å off the site, and one N atom has moved 1.2 Å towards the defect's site, and two N have formed a bond of 1.43 Å.", "The defect's own relaxation in HSE06 gained 0.02 eV at +3, 0.03 eV at +2, 0.04 eV at +1, 0.03 eV at 0 and 0.01 eV at −1.", "The levels on the other site are only for information, and are from r²SCAN's energies in the first supercell, counted from HSE06's valence-band top. On Ta1 it costs 0.10 eV less in mid-gap, and has (+3/+2) at 0.20 eV; (+2/−1) at 0.69 eV.", "The functionals r²SCAN, HSE06 and DD-RSH-CAM agree that this defect can turn positive (a donor level) or negative (an acceptor level), and that it is stable at a charge of +3 and −1. A level counts here however deep it is, and needn't dope the crystal. The one level that can be compared is (+3/−1): r²SCAN, HSE06 and DD-RSH-CAM put it 39%, 46% and 48% of the way up their gaps, and differ by 9% of the gap. These results aren't independent: each hybrid starts from r²SCAN's structures and spins and tries no other charge, and r²SCAN takes HSE06's band edges.", "Across a series of dopants on Ta's site in this crystal, r²SCAN and HSE06 agree on the trend of the levels that both give as values. Among 7 dopants, 10 pairs of those levels have the same charges and lie at least 5% of the gap apart in some functional, and both put 10 of these pairs in the same order. That leaves out any level that one of them doesn't settle, on which they may agree less. On whether a dopant can turn positive, negative, both or neither anywhere in the gap, they agree for 10 of the 10 whose stable charges both give. DD-RSH-CAM has too few of those levels to be compared."]}, "run_times": {"this_property": ["Our DFT code, r²SCAN single point (16 atoms, 48 k-points): 7 s on 4 vCPUs (AMD EPYC).", "Our DFT code, HSE06 single point with band energies (16 atoms, 81 k-points, bands at 10 k-points): 2.4 min on 16 vCPUs (AMD EPYC).", "Our DFT code, r²SCAN single point with band energies (16 atoms, 96 k-points, bands at 4 k-points): 10 s on 4 vCPUs (AMD EPYC).", "Our DFT code, r²SCAN DFPT Γ-point phonons, permittivity and Born charges with their ground state (16 atoms, 80 k-points, further k-points of its own for the field's response): 58 s on 16 vCPUs (Intel Xeon).", "pydefect, finite-size charge corrections, 87 runs: 2 to 4 s each on 4 vCPUs (AMD EPYC), summing to 3.8 min.", "Its runs, timed or not, include those on the perfect crystal, and the semilocal search for the defect's structures."]}}